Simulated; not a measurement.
{"formula": "Ga3AlP4", "space_group": "P-43m", "property": "a dopant's or impurity's charge states, levels and formation energy", "of": {"defect": "Sr on Al's site"}, "series": ["Guests on Al's site in Ga3AlP4 (P-43m)", "Sr on Al's site in different crystals"], "results": {"r²SCAN": {"method": {"name": "r²SCAN supercell at one k-point, searched from several starting structures in PBEsol, corrected for its size, and set against HSE06's band edges, with the energies of the states that are stable or nearly so from a larger supercell of 96 atoms", "program": "VASP 6.6.1 for the supercells and the alignment of the band edges, and our DFT code for the host's permittivities, gap in HSE06 and competing phases, with our own scripts for the search, the relaxations and the size correction", "known_error": "As it's run here, 23 levels of single acceptors were 0.20 eV from measured ones on average, or 48% of their mean depth, and mostly too deep. It gave no value for 1 more, which may be the harder ones. The tests of the method as it's run here weren't blind: the calculation, and our rules for which values count, were refined after results on those cases had been seen, though nothing was fitted to them. With earlier builds and no larger supercell, a blind test missed our pass mark on 15 acceptors, whose depths were 0.20 eV from measured ones on average (75% of the mean depth), and mostly too large. Formation energies were checked only for 8 interstitial 3d metals in Si, and were 0.43 eV (16%) from measured ones on average, and mostly too low.", "formation_energies": "They are VASP's, all shifted by under 0.01 eV, which is our DFT code's difference from it on single points at a charge of −1, each with its own elements. That is because VASP's PAW files here are lighter."}, "values": {"host_band_gap_in_HSE06_eV": 2.29, "stable_charges": [1, 0, -1], "transition_levels": [{"charges": "+1/0", "above_valence_band_eV": 0.1, "below_conduction_band_eV": 2.19}, {"charges": "0/-1", "above_valence_band_eV": 0.75, "below_conduction_band_eV": 1.54}], "formation_energy_with_fermi_level_at_valence_band_top_eV": {"+2": 4.14, "+1": 3.54, "0": 3.65, "-1": 4.39}, "formation_energy_with_fermi_level_in_mid_gap_eV": 3.25, "growth_for_these_energies": {"favours_the_defect": "most", "chemical_potentials_from_elements_at_0_K_eV": {"Sr": -2.39, "Al": -1.25}, "in_equilibrium_with": ["solid AlP from the Materials Project", "solid SrP₃ from the Materials Project", "solid Sr₃Al₂P₄ from the Materials Project"]}, "unpaired_electrons": {"+1": null, "0": 1, "-1": 0}}, "bader_charges": {"method": "Bader's partition of r²SCAN's density in our DFT code, on VASP's structures and spins, in units of e. They are usually much smaller than formal charges.", "by_the_cell's_charge": {"+1": {"guest": 1.44, "atom_that_it_replaces": 2.21, "nearest_neighbours": [{"element": "P", "count": 4, "mean_charge": -0.95, "in_the_perfect_crystal": -1.24}]}, "0": {"guest": 1.4, "atom_that_it_replaces": 2.21, "nearest_neighbours": [{"element": "P", "count": 4, "mean_charge": -1.03, "in_the_perfect_crystal": -1.24}]}, "−1": {"guest": 1.39, "atom_that_it_replaces": 2.21, "nearest_neighbours": [{"element": "P", "count": 4, "mean_charge": -1.13, "in_the_perfect_crystal": -1.24}]}}}, "second_code": {"method": "Our DFT code repeated the stable states in r²SCAN as single points on VASP's structures and spins, with its own PAW files and its own energies of the elements. It then searched each for a lower electronic state, with the spin free and the atoms held. The structures, the band edges, any change in a larger supercell and any hydrogen-like estimate are taken from the first calculation, so those aren't checked.", "levels_above_valence_band": {"(+1/0)": {"VASP_eV": 0.1, "dft_eV": 0.09, "difference_as_percent_of_the_gap": -0.5}, "(0/−1)": {"VASP_eV": 0.75, "dft_eV": 0.74, "difference_as_percent_of_the_gap": -0.4}}, "formation_energy_from_the_elements_in_mid_gap": {"VASP_eV": 2.12, "dft_eV": 2.12, "difference_as_percent": -0.1}, "search_by_charge": {"+1": "It found no state more than 0.05 eV lower.", "0": "It found no state more than 0.05 eV lower.", "−1": "It found no state more than 0.05 eV lower."}}, "g0w0": {"method": "Our DFT code ran G₀W₀ from r²SCAN, without spin–orbit coupling, on the host's own cell, with a k-mesh of 3×3×3, and on the defect's closed shells, with the supercell's 48 sites and one k-point. A closed shell's quasiparticle gives the level with the atoms held, and our own code corrects that for the cell's size, taking its charge as a point. VASP's energy of the relaxation that follows is added where an electron leaves, and subtracted where one arrives. A level that takes several electrons at once is the mean of its steps. These levels weren't converged in the cell's size or checked against measurements, and a d or f level can depend strongly on the functional from which G₀W₀ starts.", "host's_gap_eV": 2.5, "levels": {"(0/−1)": {"r²SCAN's_level_as_percent_of_HSE06's_gap": 33, "G₀W₀'s_level_above_its_valence_band_eV": 0.72, "as_percent_of_its_gap": 29, "steps": [{"from_charge": -1, "to_charge": 0, "G₀W₀'s_level_with_the_atoms_held_eV": 0.35, "r²SCAN's_relaxation_energy_eV": 0.25, "change_in_a_larger_supercell_eV": 0.12}]}}}}, "HSE06": {"method": {"name": "HSE06 supercell at one k-point, with the atoms relaxed from where r²SCAN left them after a search in PBEsol, and corrected for its size, with r²SCAN's changes of energy in a larger supercell of 96 atoms", "program": "Our DFT code, after the semilocal runs in VASP 6.6.1, with our own scripts for the search, the relaxations and the size correction", "known_error": "As it's run here, 22 levels of single acceptors were 0.12 eV from measured ones on average, or 29% of their mean depth. It gave no value for 2 more, which may be the harder ones. The tests of the method as it's run here weren't blind: the calculation, and our rules for which values count, were refined after results on those cases had been seen, though nothing was fitted to them."}, "values": {"host_band_gap_eV": 2.29, "stable_charges": [1, 0, -1], "transition_levels": [{"charges": "+1/0", "above_valence_band_eV": 0.05, "below_conduction_band_eV": 2.24}, {"charges": "0/-1", "above_valence_band_eV": 0.66, "below_conduction_band_eV": 1.62}]}}, "DD-RSH-CAM": {"method": {"name": "DD-RSH-CAM supercell at one k-point, with the atoms relaxed from where r²SCAN left them after a search in PBEsol, and corrected for its size, with r²SCAN's changes of energy in a larger supercell of 96 atoms", "program": "Our DFT code, after the semilocal runs in VASP 6.6.1, with our own scripts for the search, the relaxations and the size correction", "known_error": "As it's run here, 20 levels of single acceptors were 0.53 eV from measured ones on average, or 122% of their mean depth, and mostly too deep. We count that as a miss. It gave no value for 4 more, which may be the harder ones. The tests of the method as it's run here weren't blind: the calculation, and our rules for which values count, were refined after results on those cases had been seen, though nothing was fitted to them."}, "values": {"host_band_gap_eV": 2.37, "stable_charges": [1, 0, -1], "transition_levels": [{"charges": "+1/0", "above_valence_band_eV": 0.14, "below_conduction_band_eV": 2.23}, {"charges": "0/-1", "above_valence_band_eV": 0.77, "below_conduction_band_eV": 1.6}]}}}, "formation_energy_from_the_elements_in_mid_gap": {"about": "The guest comes from its element at 0 K, and any atom that it replaces returns to its own, so no compound limits their chemical potentials. The Fermi level is in the middle of HSE06's gap, and each method has its own lowest charge there. The elements have r²SCAN's structures and magnetic orders in each method, but for weak moments and moves worth under 0.05 eV, and any change that r²SCAN found in a larger supercell is added in each. Unless it's noted otherwise, the r²SCAN and rev-vdW-DF2 values are VASP's, shifted by our DFT code's difference from it on single points in r²SCAN. The HSE06 value comes from the same code and supercells as its levels, with no dispersion forces. The rev-vdW-DF2 value comes from single points in VASP on r²SCAN's structures and spins, at each charge within 0.5 eV of the lowest in r²SCAN. HSE06's and rev-vdW-DF2's formation energies haven't been checked against measurements.", "r²SCAN": {"program": "VASP, shifted towards our DFT code", "charge": -1, "energy_eV": 2.12}, "HSE06": {"program": "our DFT code", "charge": -1, "energy_eV": 2.24, "by_charge_with_fermi_level_at_valence_band_top_eV": {"+1": 2.67, "0": 2.72, "−1": 3.39}}, "rev-vdW-DF2": {"program": "VASP, shifted towards our DFT code", "charge": -1, "energy_eV": 2.13}, "agreement": {"on_the_sign": "they agree", "spread_eV": 0.12, "spread_as_percent_of_the_mean_size": 6}}, "explaining_quantities": {"about": "These are for the first supercell, and the charges that came out stable, except those whose energy is only an estimate. Each functional relaxes from the last one's structure, and stops once it's predicted to gain under 8 meV more (16 in r²SCAN, after its first step), so distances may be a few hundredths of an Å off its own minimum, or still the last one's. One k-point can split bonds that should be equal, by as much as 6% for a soft centre in a narrow gap, and so a splitting of that size doesn't show a real distortion. A guest's move off its site may be false too. Orbitals are Kohn–Sham ones at the supercell's one k-point, which misses the band edges, and count from that functional's own valence-band top with no correction for the cell's charge, so they aren't transition levels. The nearest atoms needn't all be bonded.", "host_band_edges_on_r²SCAN's_structure_with_the_mean_potentials_aligned": {"r²SCAN": {"valence_band_top_eV": 0.0, "conduction_band_bottom_eV": 1.89}, "HSE06": {"valence_band_top_eV": -0.26, "conduction_band_bottom_eV": 2.03}}, "host_static_permittivity_in_r²SCAN_principal_values": [10.9, 10.9, 10.9], "r²SCAN": {"moments_and_shares": "within VASP's atomic spheres", "nearest_atoms_of_the_replaced_atom_Å": {"P": [2.36, 2.36, 2.36, 2.36]}, "by_charge": {"+1": {"is_settled": false, "nearest_atoms_Å": {"P": [2.8, 2.81, 2.81, 2.9]}, "guest_off_its_site_Å": 0.59, "largest_move_of_a_host_atom_Å": 0.73, "the_cell's_moment_μB": 2, "moment_on_the_guest_μB": 0.14, "highest_filled_orbital": {"eV": -0.4, "percent_on_the_guest": 9}, "lowest_empty_orbital": {"eV": 0.16, "percent_on_the_guest": 15}}, "0": {"nearest_atoms_Å": {"P": [2.74, 2.74, 2.87, 2.88]}, "guest_off_its_site_Å": 0.66, "largest_move_of_a_host_atom_Å": 0.76, "the_cell's_moment_μB": 1, "moment_on_the_guest_μB": 0.04, "highest_filled_orbital": {"eV": -0.11, "percent_on_the_guest": 7}, "lowest_empty_orbital": {"eV": 0.45, "percent_on_the_guest": 9}}, "-1": {"nearest_atoms_Å": {"P": [2.75, 2.76, 2.77, 2.78]}, "guest_off_its_site_Å": 0.1, "largest_move_of_a_host_atom_Å": 0.46, "the_cell's_moment_μB": 0, "highest_filled_orbital": {"eV": 0.08, "percent_on_the_guest": 11}, "lowest_empty_orbital": {"eV": 2.16, "percent_on_the_guest": 2}}}}, "HSE06": {"moments_and_shares": "Hirshfeld's and Voronoi's, in our DFT code", "nearest_atoms_of_the_replaced_atom_Å": {"P": [2.36, 2.36, 2.36, 2.36]}, "by_charge": {"+1": {"nearest_atoms_Å": {"P": [2.78, 2.78, 2.83, 2.86]}, "guest_off_its_site_Å": 0.62, "largest_move_of_a_host_atom_Å": 0.72, "the_cell's_moment_μB": 0, "highest_filled_orbital": {"eV": -0.46, "percent_on_the_guest": 5}, "lowest_empty_orbital": {"eV": 0.69, "percent_on_the_guest": 8}}, "0": {"nearest_atoms_Å": {"P": [2.77, 2.78, 2.78, 2.78]}, "guest_off_its_site_Å": 0.47, "largest_move_of_a_host_atom_Å": 0.87, "the_cell's_moment_μB": 1, "moment_on_the_guest_μB": 0.08, "highest_filled_orbital": {"eV": -0.22, "percent_on_the_guest": 6}, "lowest_empty_orbital": {"eV": 0.78, "percent_on_the_guest": 7}}, "-1": {"nearest_atoms_Å": {"P": [2.75, 2.75, 2.76, 2.76]}, "guest_off_its_site_Å": 0.11, "largest_move_of_a_host_atom_Å": 0.45, "the_cell's_moment_μB": 0, "highest_filled_orbital": {"eV": -0.01, "percent_on_the_guest": 7}, "lowest_empty_orbital": {"eV": 2.58, "percent_on_the_guest": 2}}}}, "DD-RSH-CAM": {"moments_and_shares": "Hirshfeld's and Voronoi's, in our DFT code", "nearest_atoms_of_the_replaced_atom_Å": {"P": [2.35, 2.35, 2.35, 2.35]}, "by_charge": {"+1": {"nearest_atoms_Å": {"P": [2.77, 2.77, 2.83, 2.87]}, "guest_off_its_site_Å": 0.68, "largest_move_of_a_host_atom_Å": 0.74, "the_cell's_moment_μB": 0, "highest_filled_orbital": {"eV": -0.46, "percent_on_the_guest": 5}, "lowest_empty_orbital": {"eV": 0.84, "percent_on_the_guest": 8}}, "0": {"nearest_atoms_Å": {"P": [2.77, 2.78, 2.78, 2.78]}, "guest_off_its_site_Å": 0.48, "largest_move_of_a_host_atom_Å": 0.89, "the_cell's_moment_μB": 1, "moment_on_the_guest_μB": 0.08, "highest_filled_orbital": {"eV": -0.21, "percent_on_the_guest": 7}, "lowest_empty_orbital": {"eV": 0.92, "percent_on_the_guest": 7}}, "-1": {"nearest_atoms_Å": {"P": [2.75, 2.75, 2.76, 2.76]}, "guest_off_its_site_Å": 0.11, "largest_move_of_a_host_atom_Å": 0.46, "the_cell's_moment_μB": 0, "highest_filled_orbital": {"eV": 0.02, "percent_on_the_guest": 7}, "lowest_empty_orbital": {"eV": 2.71, "percent_on_the_guest": 2}}}}}, "structure": {"host": {"relaxed_in": "r²SCAN", "relaxed_by": "our DFT code", "cell": {"a": 5.459}, "sites": [["Ga", "3c", 0, 0.5, 0.5], ["Al", "1a", 0, 0, 0], ["P", "4e", 0.25, 0.25, 0.25]], "starting_structure": "an ordered model of a disordered alloy, made by putting other elements into a structure from the Materials Project or the Crystallography Open Database and relaxing it with the learned potential PET-OMat"}, "defect_in_r²SCAN": {"supercell_vectors_Å": [[-5.459, -5.459, 5.459], [-5.459, 5.459, 5.459], [-5.459, 0.0, -10.919]], "the_16_nearest_atoms_from_the_guest_by_charge_Å": {"+1, not settled": [["P", -1.66, 1.17, -1.93], ["P", 1.93, 1.16, 1.68], ["P", -1.32, -2.08, 1.35], ["P", 1.52, -1.98, -1.49], ["Ga", -2.72, 2.24, -0.09], ["Ga", 0.12, 2.24, 2.74], ["Ga", 0.18, 2.24, -2.95], ["Ga", 2.98, 2.23, -0.14], ["Ga", -2.61, -0.65, 2.63], ["P", -1.22, 3.5, 1.24], ["Ga", -2.69, -0.67, -2.93], ["P", 1.46, 3.5, -1.43], ["Ga", 2.86, -0.63, -2.81], ["Ga", 2.95, -0.67, 2.72], ["P", -3.95, 0.77, 1.26], ["P", -1.25, 0.77, 3.96]], "0": [["P", 0.99, -1.81, -1.8], ["P", 1.09, 1.77, 1.78], ["P", -2.06, 1.36, -1.47], ["P", -2.06, -1.49, 1.35], ["Ga", 2.15, -0.06, 2.81], ["Ga", 2.16, 2.81, -0.04], ["Ga", 2.13, -0.07, -2.86], ["Ga", 2.12, -2.88, -0.06], ["P", 3.4, 1.28, -1.36], ["P", 3.4, -1.41, 1.31], ["Ga", -0.7, 2.69, -2.79], ["Ga", -0.72, -2.81, 2.7], ["Ga", -0.72, 2.79, 2.79], ["Ga", -0.72, -2.91, -2.9], ["Ga", -3.38, -0.09, 2.64], ["Ga", -3.39, 2.66, -0.09]], "-1": [["P", 1.64, 1.53, 1.6], ["P", -1.61, 1.51, -1.66], ["P", -1.55, -1.71, 1.53], ["P", 1.54, -1.69, -1.58], ["Ga", 0.03, 2.69, 2.76], ["Ga", -2.78, 2.69, -0.06], ["Ga", -2.77, -0.15, 2.72], ["Ga", 2.8, 2.7, 0.0], ["Ga", -0.01, 2.69, -2.82], ["Ga", 2.77, -0.15, -2.77], ["Ga", 2.79, -0.09, 2.77], ["Ga", -2.78, -0.09, -2.82], ["Ga", -0.01, -2.91, 2.76], ["Ga", 2.78, -2.9, -0.05], ["Ga", -2.77, -2.91, -0.01], ["Ga", 0.02, -2.9, -2.81]]}}}, "notes": {"on all the methods": ["Charges from +3 to −1 were calculated, in a supercell of 48 atoms whose images lie 9.5 Å apart. There, at one mean-value k-point, away from Γ, VASP relaxed 55 defect structures with PBEsol, and then, with r²SCAN, the best at each charge that the defect held. A relaxation stops, often at its first step in the second functional, once it is predicted to gain under 4 meV more in the first or 8 meV in the second (16 after its first step), and that gain is counted. One that runs out of steps may have up to 50 meV left. The size correction (after Kumagai and Oba) uses a static permittivity of 10.9. Of the structures in PBEsol, 28 began from random distortions, at charges of +1, 0 and −1. Where PBEsol left other forms near the best there, the lowest few were relaxed in r²SCAN too. Last, four in PBEsol began from the best structure of a nearby charge. That stage, with its finds carried to nearby charges, lowered the first supercell's own state by 0.06 eV at +1. Since the first supercell's size can decide between close structures, four more of them, at charges of +1, 0 and −1, were relaxed in r²SCAN in a larger one too. No clearly lower state came of that.", "Only the nearest neighbours are listed, so longer bonds may be left out.", "Every value leaves out spin–orbit coupling, which in r²SCAN narrows the host's gap by 0.02 eV (1%).", "The host was relaxed with its symmetry kept. On a coarser k-mesh that both codes took, VASP's gap with the supercell's PAW files differs from our DFT code's in HSE06 by +0.000 eV (+0.0%), and in DD-RSH-CAM by +0.007 eV (+0.3%).", "DD-RSH-CAM's share of exact exchange comes from the electronic permittivity in r²SCAN, and wasn't made self-consistent.", "The search can still miss a lower structure. In 91 settled defects of a random sample, twelve further random starting structures at each charge that they held lowered the least energy at some Fermi level by over 0.1 eV in 11, in r²SCAN's first supercell. The median of those falls was 0.4 eV (17% of the gap), and the largest 1.9 eV. Counting unstable charges too, 27 of 424 states fell by over 0.1 eV. This record's values include no such further random structures.", "At a charge of +1, the stage with random starts replaced the search's earlier state, for a gain of under 0.5 eV. That earlier state may not have gone on to any larger supercell or hybrid, where it could be the lower. ", "To scale any error here, 0.1 eV is 4.4% of this crystal's gap in HSE06. The tests and other runs of ours that the methods' notes cite mostly used earlier builds of the programs."], "on r²SCAN": ["Aligned by the mean electrostatic potential, HSE06's valence-band top lies 0.26 eV below r²SCAN's, and its conduction-band bottom 0.14 eV above r²SCAN's, whose gap is 1.89 eV with the supercell's settings. Unless it is said below, a deep level stays put while those edges move, so its depth changes by that edge's shift.", "With r²SCAN, VASP also relaxed the states that are stable or nearly so in a larger supercell, of 96 atoms whose images lie 13.4 Å apart, and corrected them likewise. That changed their energies by +0.13 eV at +1, +0.06 eV at 0, +0.11 eV at 0 with the hole trapped and +0.18 eV at −1. The results include those changes, while the structures and the relaxation that follows a capture are the first cell's. Any other charge takes the change of the nearest one that was repeated without a trapped carrier. Counting from the valence-band top, the first cell alone gave (+1/0) unsettled at 0.15 eV; (0/−1) at 0.66 eV. A still larger cell might move the formation energy by up to as much again, either way.", "At a charge of 0, with one unpaired electron and 61% of the atoms' spin on two P, it has 4 P at 2.74 to 2.88 Å, where Al had 4 P at 2.36 Å, and lies 0.7 Å off the site, and 2 P atoms have moved 0.6 to 0.8 Å away from the defect's site. At a charge of +1, with two unpaired electrons and 65% of the atoms' spin on two P and one Sr, it has 4 P at 2.80 to 2.90 Å, where Al had 4 P at 2.36 Å, and lies 0.6 Å off the site, and 2 P atoms have moved 0.7 Å away from the defect's site.", "These energies put the crystal 3 meV per atom above its competing phases of other formulas, which is within the functional's error, so it is taken as level with them, which narrows the chemical potentials' range or fixes them.", "Of that relaxation, 0.04 eV is the correction for the cell's size, mostly for the ions' polarisation beyond it. The motion and its forces are only those within the cell. By the forces that set off that motion, the phonons' mean energy is 17 meV, and so the Huang–Rhys factor is 17. That makes the band 0.17 eV wide at half its height in the cold, and 0.29 eV at 300 K. The two states' parabolas cross 1.3 eV up, which is the classical barrier to capture without light. Any error in HSE06's gap passes into these energies. Stiff modes rule the phonons' mean energy, so the Huang–Rhys factor is a lower bound. In our tests of an earlier version of this method in GaN, emission peaks were 0.15 to 0.9 eV too low, or 4 to 26% of its gap.", "The spin isn't settled, since in the first supercell, with no unpaired electrons the charge of +1 lies only about 0.12 eV higher than with two.", "With the Fermi level at the valence-band top, the formation energy is 5.65 eV at a charge of +3. By these runs that charge is never stable, and in a larger cell the defect may not keep it.", "The supercell's shape and volume were held, and the strain around this Sr reaches its images, so the formation energies may be too high or too low.", "At a charge of +2, where it isn't stable, the last carriers may be the band's own, which only so small a cell holds near the defect. The level (+1/0) lies inside r²SCAN's own valence band, and would leave the gap if it moved with that edge to HSE06's. The level (+1/0) lies so near the valence-band top that the charge +1 may not be stable.", "The chemical potentials rest on energies at 0 K in r²SCAN, by our DFT code, of the elements, the host and any competing phases, each relaxed within its symmetry and searched for lower magnetic states in small cells. Those phases were picked from lists of known and predicted crystals by earlier calculations and learned potentials' estimates, so one may have been missed. Unmeasured cells that seem to be only the host with a little of the guest weren't counted."], "on HSE06": ["Our DFT code then relaxed the perfect cell and eight of the defect's structures in HSE06, on the same lattice. The perfect cell's atoms hardly moved. The valence-band top and the gap of 2.29 eV are HSE06's by our DFT code for the crystal's own cell, whose atoms were relaxed likewise, but on a k-mesh and with its symmetry kept. That hardly changed the gap.", "At each structure's end our DFT code searched for a lower electronic state, with the net spin free. The atoms were held in that search, so it can miss a state that is lower only once they have moved. At a charge of +3 it found a state 0.18 eV lower, with a net moment of 0.0 μB, which isn't counted, since a carrier is in a band or a wide orbital there, which gains too much by exchange with itself in so small a cell. At a charge of +1 the state that counts is that search's, with opposed moments and no net spin, and lies 0.03 eV below the state with two unpaired electrons from which the search began, which is part of its gain on relaxing.", "With r²SCAN, VASP also relaxed the states that are stable or nearly so in a larger supercell, of 96 atoms whose images lie 13.4 Å apart, and corrected them likewise. That changed their energies by +0.13 eV at +1, +0.06 eV at 0 and +0.18 eV at −1. HSE06 wasn't run in that cell, and its energies at those charges are given the same changes. Any other charge takes the change of the nearest one that was repeated without a trapped carrier. Where its own hole is spread and not trapped, that state takes the change of the one without it.", "Counting from the valence-band top, the study from r²SCAN's energies, in the same gap, has (+1/0) at 0.10 eV; (0/−1) at 0.75 eV.", "At a charge of 0, with one unpaired electron and 52% of the atoms' spin on one P, it has 4 P at 2.78 Å, where Al had 4 P at 2.36 Å, and lies 0.5 Å off the site, and one P atom has moved 0.9 Å away from the defect's site. At a charge of +1, it has 4 P at 2.78 to 2.86 Å, where Al had 4 P at 2.36 Å, and lies 0.6 Å off the site, and 2 P atoms have moved 0.7 Å away from the defect's site.", "The defect's own relaxation in HSE06 gained 0.02 eV at +3, 0.03 eV at +2, 0.05 eV at +1, 0.01 eV at 0 and 0.00 eV at −1.", "Of that relaxation, 0.02 eV is the correction for the cell's size, mostly for the ions' polarisation beyond it. The motion and its forces are only those within the cell. By the forces that set off that motion, the phonons' mean energy is 27 meV. That makes the band 0.17 eV wide at half its height in the cold, and 0.24 eV at 300 K. The two states' parabolas cross 2.7 eV up, which is the classical barrier to capture without light. Any error in HSE06's gap passes into these energies. Stiff modes rule the phonons' mean energy, and far softer ones the atoms' motion, so that Huang–Rhys factor can't be trusted. This hybrid's light, as it's calculated here, wasn't checked against measurement.", "The level (+1/0) lies so near the valence-band top that the charge +1 may not be stable.", "The search can miss holes that are trapped on separate anions, and the hybrid was given a further start for them only where its notes say so, on one choice of atoms. So a state with several holes may lie lower than any here, by some tenths of an eV or more, which would move or add levels on the valence band's side.", "This Sr has no valence electron left to give once the defect's charge is −1, so at +1 the further holes are on the host's atoms."], "on DD-RSH-CAM": ["Our DFT code then relaxed the perfect cell and eight of the defect's structures in DD-RSH-CAM, on the same lattice. The perfect cell's atoms moved by up to 0.01 Å, which gained 0.01 eV, and the defect's structures were given the same moves beforehand. The valence-band top and the gap of 2.38 eV are DD-RSH-CAM's by our DFT code for the crystal's own cell, whose atoms were relaxed likewise, but on a k-mesh and with its symmetry kept. That widened the gap by 0.01 eV. DD-RSH-CAM's share of exact exchange falls from 100% at short range to 11% at long range, which is the inverse of the crystal's electronic permittivity, and is half way between at 0.4 Å.", "At each structure's end our DFT code searched for a lower electronic state, with the net spin free. The atoms were held in that search, so it can miss a state that is lower only once they have moved. At a charge of +3 it found a state 0.15 eV lower, with a net moment of 0.0 μB, which isn't counted, since a carrier is in a band or a wide orbital there, which gains too much by exchange with itself in so small a cell. At a charge of +1 the state that counts is that search's, with opposed moments and no net spin, and lies 0.04 eV below the state with two unpaired electrons from which the search began, which is part of its gain on relaxing.", "With r²SCAN, VASP also relaxed the states that are stable or nearly so in a larger supercell, of 96 atoms whose images lie 13.4 Å apart, and corrected them likewise. That changed their energies by +0.13 eV at +1, +0.06 eV at 0 and +0.18 eV at −1. DD-RSH-CAM wasn't run in that cell, and its energies at those charges are given the same changes. Any other charge takes the change of the nearest one that was repeated without a trapped carrier. Where its own hole is spread and not trapped, that state takes the change of the one without it.", "As the Fermi level rises through the gap, the defect's charge goes from +1 to 0, then −1. (+1/0) lies 0.14 eV above the valence-band top and 2.23 eV below the conduction-band bottom. (0/−1) lies 0.77 eV above the valence-band top and 1.60 eV below the conduction-band bottom.", "Counting from the valence-band top, the study from r²SCAN's energies, in HSE06's gap of 2.3 eV, has (+1/0) at 0.10 eV; (0/−1) at 0.75 eV.", "At a charge of −1, it has 4 P at 2.76 Å, where Al had 4 P at 2.35 Å. At a charge of 0, with one unpaired electron and 51% of the atoms' spin on one P, it has 4 P at 2.78 Å, where Al had 4 P at 2.35 Å, and lies 0.5 Å off the site, and one P atom has moved 0.9 Å away from the defect's site. At a charge of +1, it has 4 P at 2.77 to 2.87 Å, where Al had 4 P at 2.35 Å, and lies 0.7 Å off the site, and 2 P atoms have moved 0.7 Å away from the defect's site.", "The defect's own relaxation in DD-RSH-CAM gained 0.02 eV at +3, 0.03 eV at +2, 0.06 eV at +1, 0.01 eV at 0 and 0.01 eV at −1.", "At a charge of 0 the defect can capture an electron from the conduction-band bottom, which frees 1.60 eV. By the forces that set off that motion, the phonons' mean energy is 28 meV. That makes the band 0.16 eV wide at half its height in the cold, and 0.23 eV at 300 K. The two states' parabolas cross 3.0 eV up, which is the classical barrier to capture without light. Any error in DD-RSH-CAM's gap passes into these energies. Stiff modes rule the phonons' mean energy, and far softer ones the atoms' motion, so that Huang–Rhys factor can't be trusted. This hybrid's light, as it's calculated here, wasn't checked against measurement.", "The search can miss holes that are trapped on separate anions, and the hybrid was given a further start for them only where its notes say so, on one choice of atoms. So a state with several holes may lie lower than any here, by some tenths of an eV or more, which would move or add levels on the valence band's side.", "This Sr has no valence electron left to give once the defect's charge is −1, so at +1 the further holes are on the host's atoms."]}, "run_times": ["HSE06 single point, with a search for lower states, in our DFT code, 2 runs (48 atoms): 37 to 96 s each on 8 vCPUs (AMD EPYC).", "HSE06 relaxation, with a search for lower states, in our DFT code, 9 runs (48 atoms): 35 to 1,266 s each on 8 vCPUs (AMD EPYC, Intel Xeon).", "HSE06 band edges of the host in our DFT code (8 atoms): 6 s on 16 vCPUs (AMD EPYC).", "HSE06 relaxation of the host's own cell in our DFT code (8 atoms): 9 s on 8 vCPUs (AMD EPYC).", "HSE06 band edges of the host in our DFT code (8 atoms): 7 s on 8 vCPUs (AMD EPYC).", "DD-RSH-CAM single point, with a search for lower states, in our DFT code, 2 runs (48 atoms): 55 to 88 s each on 8 vCPUs (AMD EPYC).", "DD-RSH-CAM relaxation, with a search for lower states, in our DFT code, 9 runs (48 atoms): 55 to 1,560 s each on 8 vCPUs (AMD EPYC, Intel Xeon).", "DD-RSH-CAM band edges of the host in our DFT code (8 atoms): 7 s on 16 vCPUs (AMD EPYC).", "DD-RSH-CAM relaxation of the host's own cell in our DFT code (8 atoms): 35 s on 8 vCPUs (Intel Xeon).", "DD-RSH-CAM band edges of the host in our DFT code (8 atoms): 15 s on 8 vCPUs (AMD EPYC).", "HSE06 single point of a reference in our DFT code, 2 runs (1 atoms): 11 to 14 s each on 8 vCPUs (AMD EPYC, Intel Xeon).", "r²SCAN single point, with a search for lower states, in our DFT code, 4 runs (48 atoms): 28 to 85 s each on 8 vCPUs (AMD EPYC, Intel Xeon).", "r²SCAN single point of a reference in our DFT code, 2 runs (1 atoms): 6 to 7 s each on 8 vCPUs (Intel Xeon).", "G₀W₀ of the host in our DFT code (8 atoms): 8 s on 16 vCPUs (AMD EPYC).", "G₀W₀ of a doped supercell in our DFT code (48 atoms): 149 s on 16 vCPUs (AMD EPYC)."]}